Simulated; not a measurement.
{"formula": "YV2Al20", "space_group": "Fd-3m", "property": "surface energy and work function", "of": {"face": "(1 1 1)", "terminations": ["Y, with 3 Al at 0.57 Å beneath it as cut", "3 Al, with 3 Al at 0.24 Å and 6 Al at 0.98 Å beneath it as cut"]}, "method": {"name": "r²SCAN on a slab", "program": "dft", "known_error": "In our r²SCAN tests, work functions were 0.2 eV too low on average and up to 0.7 (37 faces of 16 crystals), and five elements' mean surface energies within 21% of measurement; compounds' are untested."}, "notes": ["The surface stress is rough: in our test on one face of a metal, it went from 0.8 to 1.9 N/m with the mesh and the thickness.", "The cut breaks 33.4 Al–Al (2.68 to 3.08 Å), 11.1 Y–Al (3.12 to 3.19 Å) and 3.3 V–Al (2.55 Å) bonds per nm², for the two new faces together.", "The slab's two sides differ, so its energy and stress are their means, and any pair of numbers is in the order of the terminations.", "The slab is bare and stoichiometric. A learned potential (PET-OMat) chose its cut and starting positions, from which r²SCAN relaxed it, with its middle held. A reconstruction may have been missed, and no other thickness was tried."], "structure": {"origin_choice": 2, "cell": {"a": 14.397}, "sites": [["Y", "8a", 0.125, 0.125, 0.125], ["V", "16d", 0.5, 0.5, 0.5], ["Al", "16c", 0, 0, 0], ["Al", "48f", 0.4868, 0.125, 0.125], ["Al", "96g", 0.0589, 0.0589, 0.3257]], "relaxed_in": "r²SCAN", "starting_structure": "a measured one from the Crystallography Open Database", "slab": {"atoms": 92, "thickness_A": 16.6, "surface_cell": {"a": 10.18, "b": 10.18, "gamma": 120.0}}}, "values": {"mean_surface_energy_J_per_m2": 1.07, "work_function_eV": [3.93, 4.47], "mean_tensile_surface_stress_averaged_over_directions_N_per_m": 2.4, "outer_atoms_move_out_from_slab_middle_A": [{"Y": -0.25}, {"Al": 0.01}]}, "ground_state": {"method": "r²SCAN", "program": "dft", "energy_above_hull_meV_per_atom": 0, "magnetic_order": "none"}, "notes_on_the_results": {"notes": ["Another cut of this face gives 1.1 J/m², as the mean of its two sides."]}, "run_times": {"this_property": ["The learned potential PET-OMat, first guess at the structure, which DFT may not use (46 atoms): 8 s on 4 vCPUs (Intel Xeon).", "The learned potential PET-OMat, screening and relaxations of candidate slabs, 5 runs: from 9 s (at most 112 atoms) to 2.6 min (at most 200 atoms, 5 faces) on 16 vCPUs, summing to 7.8 min.", "r²SCAN relaxation in a fixed cell, 7 runs (cell with vacuum): from 54 s (92 atoms, 16 k-points, 5 steps) to 3.9 min (138 atoms, 12 k-points, 5 steps) on 16 vCPUs (AMD EPYC), summing to 15 min.", "r²SCAN single point, 10 runs: from 51 s (92 atoms, 36 k-points, cell with vacuum) to 4.6 min (138 atoms, 24 k-points, cell with vacuum) on 16 vCPUs (AMD EPYC), summing to 21 min.", "Together these used 12 vCPU-hours.", "These runs were for 7 cuts of its faces together."]}}